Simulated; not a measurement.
{"formula": "Ti2Co4GaAl", "space_group": "P4/mmm", "property": "magnetic ground state among collinear orders", "method": {"name": "r²SCAN", "program": "dft", "known_error": "On metals of V to Ni other than oxides and halides in our tests, it told rightly whether a magnet has a net moment or is an antiferromagnet in 82 of 96, made strong magnets' net moments 14% too large on average, and gave moments to 13 of 22 that have no magnetic order. Its competing phases and elements may have used any of our builds. Put on one zero, their energies agreed within 0.13 meV per atom in nine of ten, but about one magnetic run in fifty ended in another state."}, "notes": ["The moments are spins alone, and a site's is that within a sphere whose radius is about 0.4 of its atom's shortest bond.", "Plain r²SCAN's moments in the antiferromagnetic metals that we tested were about right where the measured ones are large, but 1 to 2 μB too high where those are about 2 μB or less. Plain r²SCAN also gives moments, small or large, to many metals that have no magnetic order."], "caution": "Some of these results are doubtful; see the notes after them.", "structure": {"cell": {"a": 4.09, "c": 5.888}, "sites": [["Ti", "1a", 0, 0, 0], ["Ti", "1d", 0.5, 0.5, 0.5], ["Co", "4i", 0, 0.5, 0.2487], ["Ga", "1b", 0, 0, 0.5], ["Al", "1c", 0.5, 0.5, 0]], "relaxed_in": "r²SCAN", "starting_structure": "a calculated one from the Open Quantum Materials Database"}, "values": {"magnetic_order": "antiferromagnetic", "kind_of_order_is_decided_in_this_method": true, "net_moment_μB_per_formula_unit": 0.0, "site_moments_μB": {"Co": [1.14, -1.14]}, "list_of_orders": [{"order": "spins opposed in all of the Co–Co pairs at 2.88 Å and 1/5 at 2.90 Å", "energy_meV_per_magnetic_atom": -23}, {"order": "the ground state's order (spins opposed in none of the Co–Co pairs at 2.88 Å and 2/5 at 2.90 Å)", "energy_meV_per_magnetic_atom": -19.2}, {"order": "spins opposed in all of the Co–Ti2 pairs at 2.51 Å, all of the Co–Co pairs at 2.88 Å and none at 2.90 Å (0.3 μB on Ti)", "energy_meV_per_magnetic_atom": -1.7}, {"order": "parallel spins (0.3 μB on Ti and 0.8 μB on Co)", "energy_meV_per_magnetic_atom": 0}]}, "ground_state": {"method": "r²SCAN", "program": "dft", "energy_above_hull_meV_per_atom": 0}, "notes_on_the_results": {"notes": ["By their coarse meshes of k-points, the list's energies can be several meV off.", "Spins are opposed in half of the Co–Co pairs at 2.89 Å and in none at 2.93 Å. The spins form alternating (110) layers, 2.9 Å apart.", "This is the lowest state found from 16 collinear starts. The list's distances and energies, per Co, are from rougher runs with fewer k-points, on the structure relaxed from parallel spins. With the two compared states relaxed and with the full k-points, this state lies 31 meV per Co below parallel spins. The order that is lowest in the list ends 0.3 meV per Co above this one. The list leaves out further states, from −1.2 up.", "In its magnetic order, a distortion strains the crystal by up to 1.8%, which is averaged out in the structure that is given."]}}